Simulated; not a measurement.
{"fragment": "Al(CH3CH(CH2)CH3)(dmap)", "formula": "AlC9H21NO", "abbreviations": {"CH3CH(CH2)CH3": "isobutyl, C4H9", "dmap": "1-dimethylamino-2-propoxide, C5H12NO"}, "face": "θ-CuAl₂(101)", "about": "Part of a network of reactions for the thermal atomic layer deposition of CuAl2 on itself. The slab was cut from the crystal at rev-vdW-DF2's lattice (a = 6.044, c = 4.870 Å), and is 6.3 Å thick, with its lowest 42% of atoms held and Al and Cu outermost. In rev-vdW-DF2 its surface energy is 20% above that of the lowest face that was tried, (001), at chemical potentials midway between those of the film's equilibria with its two neighbouring solids. In rev-vdW-DF2's tests of this slab with Cl, CO and an adatom, a finer k-mesh than the energies' moved an energy of adsorption by up to 0.03 eV (2.5%), a wider cell (where the site was the same) by 0.01 eV (1.1%), and more held layers by 0.11 eV (10.4%), where the percentages are of those energies' mean size. By rev-vdW-DF2's static energies this ending would take up more Al even at the film's Al-poor limit, so a lone fragment here binds to a face that would probably be partly covered. The film is taken to be this form of the crystal, though it may grow in another, or be amorphous.", "method": "Plane-wave PAW DFT. rev-vdW-DF2 made the structures and vibrations, from starts that learned potentials proposed, and r²SCAN+rVV10, optB88-vdW and RPBE are single points on those structures. optB88-vdW is close kin to rev-vdW-DF2, so their agreement shows little, and RPBE has no dispersion, so it binds large fragments too weakly. A star marks what is adsorbed. Each fragment is alone in its cell on a clean face, where a film that grows is crowded and rough. Energies are electronic, with no zero-point energy unless they say so. The slab is Al64Cu32, with its lowest 40 atoms held, in a cell of 1.88 nm² by 25 Å, with a dipole correction. Its k-mesh is 2×2 shifted for structures and 2×2 shifted for energies, which are extrapolated from a Gaussian smearing of 0.2 eV. Each energy had a search for lower electronic states. rev-vdW-DF2's also tested for a magnet, and the other methods have spin only where it found one. Free molecules and solids were relaxed in rev-vdW-DF2 too, in cells and meshes of their own, and each method has one cutoff for them and the slab. Atoms count as bonded within 1.22 times the sum of their covalent radii plus 0.1 Å, and hollows of different stacking aren't told apart. Wavenumbers are with the slab held still, so by the reduced mass the stretch of a bond to one of its atoms is too low, by up to about half where that atom is much the lighter.", "search": "The learned potential PET-MAD relaxed 112 starts, which were made by docking it at random sites. It then tried 96 changes to the lowest. Another learned potential relaxed 144 more starts. DFT relaxed 4 of the proposed structures.", "known_errors": ["Against 9 binding energies of H, O and small molecules on Ru, Rh and Ir, derived from measurements, the mean absolute error was 0.33 eV (29% of the mean size) in rev-vdW-DF2, 0.49 (43%) in r²SCAN+rVV10, 0.33 (29%) in optB88-vdW and 0.29 (25%) in RPBE. In rev-vdW-DF2, all of them were too strong. RPBE's error is mostly that of NH₃ and two alkanes, which it binds too weakly or not at all. In rev-vdW-DF2, 7 differences between them of over 0.2 eV (0.61 on average) were 25% off, and 100% had the right sign. So rev-vdW-DF2 missed our pass mark (0.2 eV and 25%, with differences under 50% off and 85% right in sign). Trends between faces are barely tested. No measured case had a halogen, a precursor or a large ligand, or was on Mo or a compound.", "In all 26 whole reactions that were checked against tabulated enthalpies (of metal halides, carbonyls and RuO₄), all four methods put the way from the gaseous precursor to the film too far uphill, by a mean 1.6 to 1.9 eV a molecule (47% to 57% of the mean size). Their spread doesn't show this error, and how it's shared among the steps is unknown.", "A random 75 early fragments were searched again, about three times as hard and from another seed. In rev-vdW-DF2 that found a state over 0.1 eV lower (3% of a mean formation energy) in 6 of them, by at most 0.8 eV. The larger ones among them had had about 50 to 65 starts on PET-MAD, where later ones have 112."], "first_starts_that_became_something_else_on_PET-MAD": {"Al(dmap)* + CH3CH(CH2)CH3*": 3}, "formation_energy_eV": {"reaction": "Al(solid) + 9 CH4(g) + H2O(g) + NH3(g) → Al(CH3CH(CH2)CH3)(dmap)* + 10 H2(g)", "rev-vdW-DF2": 3.93, "r²SCAN+rVV10": 4.42, "optB88-vdW": 3.56, "RPBE": 7.42, "range": "3.86 eV, 80% of their mean size (0.86 eV without RPBE)", "signs": "agree"}, "in_rev-vdW-DF2": {"bonded": "Al to 1 Al and 1 Cu; O to 1 Al", "bonds_to_the_slab_Å": {"Al1–Cu(s)": [2.38], "Al1–Al(s)": [2.9], "O21–Al(s)": [1.87]}, "own_bonds_Å": {"Al1–C2": 1.99, "C2–C5": 1.54, "C5–C7": 1.53, "C5–C11": 1.53, "C15–C19": 1.52, "Al1–O21": 1.9, "C19–O21": 1.45, "C19–C22": 1.53, "Al1–N25": 2.1, "C22–N25": 1.49, "N25–C26": 1.48, "N25–C30": 1.48}, "bader_charge_e": 0.31, "bader_charges_e": {"Al1": 2.07, "C2": -0.66, "C5": 0.08, "C7": 0.02, "C11": 0.01, "C15": 0.02, "C19": 0.47, "O21": -1.44, "C22": 0.28, "N25": -1.11, "C26": 0.3, "C30": 0.27}, "work_function_eV": {"clean": 4.58, "with_it": 3.41}, "d_band_centre_of_the_bonded_atoms_when_clean_eV": -3.3, "largest_move_of_a_slab_atom_Å": 0.1, "poses_and_their_eV_above_it_on_the_structures_mesh": [["Al to 1 Al and 1 Cu; O to 1 Al", 0.0], ["Al to 1 Al and 1 Cu; O to 1 Al", 0.04], ["Al to 1 Al and 1 Cu; O to 1 Al", 0.05]], "structure_Å": "Al1 0.00 0.00 2.00; C2 -1.64 0.17 3.10; H3 -2.27 -0.67 2.76; H4 -1.46 -0.03 4.18; C5 -2.45 1.47 2.97; H6 -2.61 1.67 1.89; C7 -1.70 2.68 3.54; H8 -0.72 2.82 3.05; H9 -2.28 3.61 3.39; H10 -1.53 2.56 4.62; C11 -3.83 1.35 3.62; H12 -4.40 0.51 3.19; H13 -4.43 2.27 3.47; H14 -3.74 1.18 4.70; C15 0.60 -3.71 3.36; H16 1.18 -4.15 4.19; H17 0.54 -4.45 2.55; H18 -0.42 -3.50 3.71; C19 1.27 -2.44 2.87; H20 2.26 -2.68 2.45; O21 0.49 -1.83 1.81; C22 1.38 -1.39 3.97; H23 2.22 -1.62 4.65; H24 0.45 -1.37 4.56; N25 1.57 -0.02 3.39; C26 1.44 1.01 4.45; H27 1.55 2.00 3.99; H28 2.23 0.87 5.21; H29 0.45 0.93 4.92; C30 2.91 0.09 2.77; H31 3.03 1.10 2.34; H32 3.03 -0.64 1.97; H33 3.70 -0.07 3.53; Cu(s) 0.19 0.49 -0.32; Al(s) 0.53 -1.98 -0.05"}, "run_times": ["a search for a fragment's poses with the learned potential PET-MAD (129 atoms): 1,474 s on 16 vCPUs (Intel Xeon).", "relaxations with a learned potential, and not DFT (129 atoms): 36 s on one shared H100.", "rev-vdW-DF2 relaxation of a slab, 5 runs (96 to 129 atoms): 142 to 1,115 s each on 16 vCPUs (AMD EPYC, Intel Xeon).", "rev-vdW-DF2 single point on a slab, with a search for lower electronic states, 3 runs (96 to 129 atoms): 40 to 718 s each on 16 vCPUs (Intel Xeon).", "r²SCAN+rVV10 single point on a slab, with a search for lower electronic states, 2 runs (96 to 129 atoms): 117 to 136 s each on 16 vCPUs (AMD EPYC, Intel Xeon).", "optB88-vdW single point on a slab, with a search for lower electronic states, 2 runs (96 to 129 atoms): 31 to 128 s each on 16 vCPUs (AMD EPYC, Intel Xeon).", "RPBE single point on a slab, with a search for lower electronic states, 2 runs (96 to 129 atoms): 27 to 67 s each on 16 vCPUs (AMD EPYC, Intel Xeon).", "rev-vdW-DF2 force constants of an adsorbate by finite differences in the DFT code, 6 runs (129 atoms): 709 to 2,490 s each on 16 vCPUs (AMD EPYC, Intel Xeon)."]}